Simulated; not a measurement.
{"reaction": "RuCp(dmpd) + NH3 → Ru(dmpd)(NH2) + CpH", "what": "Exchange of Cp in (cyclopentadienyl)(2,4-dimethylpentadienyl)ruthenium with NH3, in the gas", "ligands": {"Cp": "cyclopentadienyl", "dmpd": "2,4-dimethylpentadienyl", "NH2": "amido"}, "about": "Each species is calculated as one uncharged molecule in vacuum, in its lowest form found, whatever its form in a real solid, liquid or vapour. Molecules are chosen to fill series, and some have never been made.", "series": ["Exchange of X in Ru(dmpd)X with NH3, in the gas"], "method": {"program": "The DFT code, in Gaussian basis sets, with all electrons and scalar relativity (X2C).", "structures": "Shapes, conformers and spins were searched with the learned potential OrbMol-v2. The lowest few of each spin were then relaxed in PBE0-D3(BJ), which also gave the harmonic vibrations. That used x2c-TZVPPall on C and H, and the energies' basis on other atoms.", "energies": "Single points on those structures, each with a search for lower electronic states, in x2c-TZVPPall (quadruple zeta from K on) with added diffuse functions, and with no counterpoise correction. Open shells are unrestricted, and so is a singlet where that lowers it. Each species has the spin that is lowest in ωB97M-V, which is the main method. ωB97M(2) is a double hybrid. Its second-order term can fail badly for a partly filled d shell, above all in the first row.", "CCSD(T)": "On restricted Hartree–Fock orbitals, in x2c-TZVPPall, plus MP2's change on going to x2c-QZVPPall with added diffuse functions. Hf to Hg instead have cc-pwCVTZ-PP and cc-pwCVQZ-PP, with core potentials. The valence is correlated, with any shells just under it, and the rest is frozen. It isn't extrapolated to a complete basis.", "thermal_terms": "An ideal gas at 1 bar, of rigid rotors with PBE0-D3(BJ)'s unscaled harmonic vibrations. The entropy of modes under about 100 cm⁻¹ is damped by Grimme's formula. Only one conformer counts, so entropies and free energies of floppy molecules are rough. All the methods share these terms, and the spin–orbit shift.", "charges_and_bond_orders": "Intrinsic charges and spin populations come from the DFT code's own form of intrinsic atomic orbitals, and bond orders are Wiberg–Mayer indices in similar orbitals.", "spin_orbit_coupling": "Its shift is that of self-consistent two-component PBE0, in a triple-zeta basis with spin–orbit core potentials on heavy atoms. A light degenerate radical has its first-order lowering instead, and a free F, Cl or Br atom has its hydride's shift plus that lowering (an atom's from the DFT code's built-in PBE atom)."}, "check_against_measurements": "This reaction counts as unchecked, as the check had too few cases like it. On 30 measured exchange enthalpies (nearly all the mean, per ligand, of replacing all of a centre's halides, methyls or hydrides with HF or water), ωB97M-V is off by a mean of 5 kJ/mol (11%), and passes the marks that were set beforehand.", "check_of_the_search": "Of 139 random reactions that were searched again, with 2.5 times the effort and other random starts, 0 of 263 species and 2 of 32 saddles came out over 4 kJ/mol lower. The largest fall in a barrier was 41 kJ/mol (13%). The reaction enthalpies moved by a mean of 0.1 kJ/mol (0.04%). That leaves out 1 whose repeat hadn't ended.", "products_less_reactants": {"enthalpy_at_298_K_kJ_per_mol": {"ωB97M-V": 244.4, "PBE0-D3(BJ)": 233.0, "r²SCAN-D4": 221.1, "ωB97M(2)": 266.8, "CCSD(T)": 247.1}, "agreement": "The 5 values agree on its sign. They span 46 kJ/mol, or 19% of ωB97M-V's.", "its_parts_kJ_per_mol": {"ωB97M-V electronic energy": 249.4, "spin–orbit shift": -0.2, "PBE0-D3(BJ) zero-point energy": -3.1, "heating to 298 K": -1.7}, "PBE0-D3(BJ)_entropy_at_298_K_J_per_mol_K": 44, "ωB97M-V_Gibbs_energy_at_1_bar_kJ_per_mol": {"298 K": 231, "500 K": 222, "700 K": 213}, "D3(BJ)_dispersion's_part_of_PBE0's_value_kJ_per_mol": 15.9}, "barrier": {"path": "One step, in the reactant's spin, in which one molecule of the co-reactant binds to the centre, and passes a hydrogen to the leaving ligand's donor atom. No other mechanism was searched, and one may be faster. Any complex of the two reactants isn't calculated here. Where a Lewis acid meets a base such as NH3 or H2O, the barrier from their complex can be higher by 100 kJ/mol or more.", "search": "It's the lowest found in 24 tries with the learned potential OrbMol-v2, refined in PBE0-D3(BJ). Only the potential's own saddle, which lies close by, was followed downhill to both sides.", "check_against_measurements": "This kind of step is unchecked, as the check had no such case. A check on 9 measured activation energies (of β-hydride elimination from alkyls of B, Al and Ga, and of the decay of SiH4, Si2H6 and GeH4) missed its marks, as only 5 gave a saddle in PBE0. With ωB97M-V added for such saddles, 9 of the same cases give one, and ωB97M-V is off by a mean of 10 kJ/mol (6.3%), and most on Si2H6, whose saddle lies under its products. Its changes between like molecules are 83% off, and too few are clear for a verdict.", "notes": ["In enthalpy the saddle lies below the separate products, so parting those takes more than this barrier."], "from_the_separate_reactants_to_the_saddle_without_tunnelling": {"enthalpy_at_298_K_kJ_per_mol": {"ωB97M-V": 201.8, "PBE0-D3(BJ)": 173.3, "r²SCAN-D4": 147.6, "ωB97M(2)": 196.6, "CCSD(T)": 190.4}, "agreement": "The 5 values agree on its sign. They span 54 kJ/mol, or 27% of ωB97M-V's.", "its_parts_kJ_per_mol": {"ωB97M-V electronic energy": 211.7, "spin–orbit shift": -0.2, "PBE0-D3(BJ) zero-point energy": -4.4, "heating to 298 K": -5.2}, "PBE0-D3(BJ)_entropy_at_298_K_J_per_mol_K": -158, "ωB97M-V_Gibbs_energy_at_1_bar_kJ_per_mol": {"298 K": 249, "500 K": 281, "700 K": 313}, "D3(BJ)_dispersion's_part_of_PBE0's_value_kJ_per_mol": -15.8}, "saddle_in_PBE0-D3(BJ)": {"imaginary_wavenumber_cm⁻¹": 968, "breaking": [{"bond": "N–H", "length_Å": 1.461, "order": 0.32}, {"bond": "Ru–C", "length_Å": 2.986, "order": 0.04}], "forming": [{"bond": "C–H", "length_Å": 1.261, "order": 0.54}, {"bond": "Ru–N", "length_Å": 2.046, "order": 0.59}], "moving_hydrogen's_intrinsic_charge_e": 0.23, "centre's_intrinsic_charge_e": 0.78, "atoms_Å": "Ru 0.000 0.000 0.000; C -2.195 0.387 -1.987; C -1.081 0.746 -2.824; C -0.182 1.527 -2.135; C -0.736 1.850 -0.844; C -1.921 1.091 -0.704; H -3.203 0.340 -2.393; H -0.923 0.363 -3.824; H 0.758 1.897 -2.519; H -0.434 2.694 -0.242; H -2.673 1.266 0.052; C 1.758 -1.197 0.317; C 2.120 0.177 0.349; C 3.105 0.719 -0.646; C 1.473 1.101 1.211; C 0.272 0.856 1.925; C -0.472 2.025 2.497; C -0.289 -0.462 2.003; H 1.670 -1.778 1.224; H 2.166 -1.760 -0.519; H 4.122 0.587 -0.266; H 3.034 0.174 -1.587; H 2.950 1.780 -0.845; H 1.764 2.142 1.106; H -0.169 2.973 2.053; H -1.547 1.901 2.356; H -0.289 2.083 3.573; H -1.319 -0.490 2.352; H 0.297 -1.302 2.355; N -1.072 -1.575 -0.745; H -1.852 -0.793 -1.702; H -0.530 -2.410 -0.936; H -1.811 -1.851 -0.109"}}, "rates": {"method": "Transition-state theory for this one path, with no tunnelling or recrossing, for a free precursor molecule in 100 Pa of the co-reactant. It's capped where the step or its reverse would outrun the collisions of hard spheres 5 Å across. Where the two bind by over about 90 kJ/mol, most of the precursor can be held as their complex, and reacts more slowly than this. It's the forward rate alone, in the high-pressure limit, so a small molecule at a reactor's pressure can be far slower, and a surface far faster. The rates aren't checked against measurements, and an error of 10 kJ/mol changes one 8-fold at 300 °C. The methods share their entropies, whose error can be tenfold too, and isn't in the spread.", "200 °C": {"log10_of_the_rate_per_s": {"ωB97M-V": -20.6, "PBE0-D3(BJ)": -17.4, "r²SCAN-D4": -15.3, "ωB97M(2)": -20.4, "CCSD(T)": -19.3}, "spread_across_methods_in_powers_of_ten": 5.2, "in_ωB97M-V": {"set_by": "the saddle", "ΔH_kJ_per_mol": 202, "log10_of_the_prefactor_of_exp(−ΔH/RT)_per_s": 1.7}}, "300 °C": {"log10_of_the_rate_per_s": {"ωB97M-V": -16.6, "PBE0-D3(BJ)": -14.0, "r²SCAN-D4": -11.7, "ωB97M(2)": -16.1, "CCSD(T)": -15.6}, "spread_across_methods_in_powers_of_ten": 4.9, "in_ωB97M-V": {"set_by": "the saddle", "ΔH_kJ_per_mol": 203, "log10_of_the_prefactor_of_exp(−ΔH/RT)_per_s": 1.9}}, "400 °C": {"log10_of_the_rate_per_s": {"ωB97M-V": -13.8, "PBE0-D3(BJ)": -11.6, "r²SCAN-D4": -9.6, "ωB97M(2)": -13.4, "CCSD(T)": -12.9}, "spread_across_methods_in_powers_of_ten": 4.2, "in_ωB97M-V": {"set_by": "the saddle", "ΔH_kJ_per_mol": 204, "log10_of_the_prefactor_of_exp(−ΔH/RT)_per_s": 2.0}}}, "species": [{"species": "RuCp(dmpd)", "name": "(cyclopentadienyl)(2,4-dimethylpentadienyl)ruthenium", "formula": "C12H16Ru", "spin": "singlet", "spins_tried": ["singlet", "triplet", "quintet"], "starts_relaxed": {"by the learned potential": 46, "by DFT, until clearly higher": 7}, "in_PBE0-D3(BJ)": {"bonds_to_the_centre": [{"ligand": "Cp", "count": 1, "binds": "by 5 of its 5 possible donor atoms", "distances_Å": {"Ru–C": [2.167, 2.185, 2.187, 2.237, 2.238]}, "sum_of_those_bonds'_orders": 1.51, "ligand's_intrinsic_charge_e": -0.3}, {"ligand": "dmpd", "count": 1, "binds": "by 5 of its 5 possible donor atoms", "distances_Å": {"Ru–C": [2.146, 2.147, 2.151, 2.152, 2.172]}, "sum_of_those_bonds'_orders": 2.1, "ligand's_intrinsic_charge_e": -0.36}], "angles_degrees": {"Cp–Ru–dmpd": [174]}, "centre's_charge_e": {"intrinsic": 0.66, "Bader": 0.68}, "dipole_moment_D": 1.22, "highest_filled_level_eV": -5.73, "orbital_gap_eV": 5.5, "zero_point_energy_kJ_per_mol": 646.4, "entropy_at_298_K_J_per_mol_K": 456, "strongest_harmonic_infrared_bands_[cm⁻¹,km/mol]": [[389, 29], [819, 44], [1054, 25], [3039, 68], [3132, 85]], "atoms_Å": "Ru 0.000 0.000 0.000; C -1.984 0.391 -0.827; C -1.289 -0.542 -1.655; C -0.147 0.135 -2.178; C -0.146 1.465 -1.686; C -1.282 1.623 -0.850; H -2.894 0.193 -0.283; H -1.594 -1.551 -1.878; H 0.590 -0.295 -2.839; H 0.593 2.220 -1.903; H -1.561 2.521 -0.321; C 1.656 -1.367 0.150; C 2.039 -0.095 0.663; C 3.173 0.669 0.043; C 1.272 0.551 1.672; C -0.007 0.139 2.142; C -0.820 1.126 2.928; C -0.563 -1.113 1.753; H 1.445 -2.201 0.802; H 2.164 -1.661 -0.764; H 4.118 0.397 0.524; H 3.265 0.421 -1.015; H 3.042 1.748 0.136; H 1.574 1.561 1.931; H -0.531 2.157 2.717; H -1.881 1.011 2.701; H -0.695 0.949 4.000; H -1.622 -1.228 1.968; H -0.010 -2.035 1.854"}}, {"species": "NH3", "name": "ammonia", "formula": "H3N", "smiles": "N", "spin": "singlet"}, {"species": "Ru(dmpd)(NH2)", "name": "amido(2,4-dimethylpentadienyl)ruthenium", "formula": "C7H13NRu", "spin": "singlet", "spins_tried": ["singlet", "triplet", "quintet"], "starts_relaxed": {"by the learned potential": 46, "by DFT, until clearly higher": 4}, "in_PBE0-D3(BJ)": {"bonds_to_the_centre": [{"ligand": "dmpd", "count": 1, "binds": "by 5 of its 5 possible donor atoms", "distances_Å": {"Ru–C": [2.053, 2.053, 2.136, 2.136, 2.211]}, "sum_of_those_bonds'_orders": 2.58, "ligand's_intrinsic_charge_e": -0.3}, {"ligand": "NH2", "count": 1, "distances_Å": {"Ru–N": 1.893}, "bond_order": 0.92, "relaxed_force_constant_N_per_m": 342, "ligand's_intrinsic_charge_e": -0.34}], "angles_degrees": {"N–Ru–dmpd": [154]}, "centre's_charge_e": {"intrinsic": 0.64, "Bader": 0.79}, "dipole_moment_D": 1.16, "highest_filled_level_eV": -5.51, "orbital_gap_eV": 4.61, "zero_point_energy_kJ_per_mol": 490.1, "entropy_at_298_K_J_per_mol_K": 420, "strongest_harmonic_infrared_bands_[cm⁻¹,km/mol]": [[408, 84], [639, 102], [3038, 67], [3106, 75], [3130, 32]], "atoms_Å": "Ru 0.000 0.000 0.000; C -1.753 0.222 -1.045; C -1.075 1.488 -1.093; C -1.722 2.721 -0.531; C 0.269 1.574 -1.528; C 1.161 0.493 -1.725; C 2.634 0.782 -1.761; C 0.684 -0.863 -1.733; H -2.677 0.224 -0.470; H -1.803 -0.428 -1.912; H -0.988 3.444 -0.173; H -2.334 3.209 -1.295; H -2.386 2.464 0.296; H 0.739 2.544 -1.393; H 2.982 0.843 -2.797; H 2.882 1.723 -1.266; H 3.196 -0.020 -1.280; H 1.462 -1.618 -1.637; H -0.123 -1.176 -2.386; N -0.229 -1.340 1.318; H -0.653 -2.256 1.277; H 0.116 -1.165 2.256"}}, {"species": "CpH", "name": "cyclopentadiene", "formula": "C5H6", "smiles": "C1=CCC=C1", "spin": "singlet"}], "run_times": ["search over shapes, conformers and spins, with the learned potential OrbMol-v2, 4 runs (4 to 29 atoms): 11 to 265 s each on 4 vCPUs (AMD EPYC, Intel Xeon).", "PBE0-D3(BJ) relaxations and vibrations, in the DFT code (29 atoms): 720 s on 16 vCPUs (AMD EPYC).", "single points in four functionals, with PBE0's charges and bond orders, in the DFT code, 2 runs (29 to 33 atoms): 207 to 542 s each on 16 vCPUs (AMD EPYC).", "PBE0-D3(BJ) relaxations and vibrations, in the DFT code, 2 runs (4 to 11 atoms): 7 to 23 s each on 4 vCPUs (AMD EPYC).", "single points in four functionals, with PBE0's charges and bond orders, in the DFT code, 2 runs (4 to 11 atoms): 15 to 40 s each on 4 vCPUs (AMD EPYC).", "PBE0-D3(BJ) relaxations and vibrations, in the DFT code (22 atoms): 669 s on 8 vCPUs (AMD EPYC).", "single points in four functionals, with PBE0's charges and bond orders, in the DFT code (22 atoms): 760 s on 8 vCPUs (AMD EPYC).", "PBE0 single points without and with spin–orbit coupling, in the DFT code, 2 runs (22 to 29 atoms): 26 to 46 s each on 8 vCPUs (AMD EPYC).", "CCSD(T) in a triple-zeta basis, and MP2 in a quadruple-zeta one, in the DFT code, 2 runs (29 to 33 atoms): 90 to 139 s each on one H200.", "PBE0 single points without and with spin–orbit coupling, in the DFT code, 2 runs (4 to 11 atoms): 3 to 6 s each on 4 vCPUs (AMD EPYC).", "CCSD(T) in a triple-zeta basis, and MP2 in a quadruple-zeta one, in the DFT code (4 atoms): 3 s on 4 vCPUs (AMD EPYC).", "CCSD(T) in a triple-zeta basis, and MP2 in a quadruple-zeta one, in the DFT code (22 atoms): 620 s on 32 vCPUs (AMD EPYC).", "CCSD(T) in a triple-zeta basis, and MP2 in a quadruple-zeta one, in the DFT code (11 atoms): 24 s on 8 vCPUs (AMD EPYC).", "search for the saddle point, with the learned potential OrbMol-v2 (33 atoms): 850 s on 4 vCPUs (AMD EPYC).", "PBE0-D3(BJ) saddle search and vibrations, in the DFT code (33 atoms): 270 s on 16 vCPUs (AMD EPYC).", "PBE0 single points without and with spin–orbit coupling, in the DFT code (33 atoms): 35 s on 16 vCPUs (AMD EPYC)."]}